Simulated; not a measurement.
{"formula": "VSF3", "space_group": "P2_1/c", "property": "altermagnetism and spin splitting", "method": {"name": "r²SCAN+U (U = 1 eV on V)", "program": "dft", "known_error": "Its classing of a given order agreed with a second analysis for all 137 antiferromagnets in our tests, so it is as sure as the calculated order and structure."}, "notes": ["The remaining notes are on the crystal's structure and ground state.", "In our tests on five chlorides and bromides, the gap in r²SCAN with a U was up to 1.5 eV too narrow. We have tested no fluoride, whose gap may be several eV too narrow.", "r²SCAN+U can choose the wrong magnetic order, or give one to a crystal that really has none."], "caution": "The crystal's structure or ground state is in some doubt; see the notes after the results.", "structure": {"cell": {"a": 6.024, "b": 5.173, "c": 9.86, "beta": 105.87}, "sites": [["V", "4e", 0.1365, 0.1208, 0.393], ["S", "4e", 0.4147, 0.077, 0.0576], ["F", "4e", 0.0645, 0.1033, 0.7629], ["F", "4e", 0.1306, 0.6713, 0.0269], ["F", "4e", 0.3846, -0.0065, 0.3477]], "relaxed_in": "r²SCAN+U (U = 1 eV on V)", "starting_structure": "a calculated one from the Open Quantum Materials Database"}, "values": {"is_altermagnet": false, "largest_spin_moment_within_a_sphere_μB": 1.37, "best_other_order_less_best_altermagnet_meV_per_magnetic_atom": -11}, "ground_state": {"method": "r²SCAN+U", "program": "dft", "energy_above_hull_meV_per_atom": 275, "magnetic_order": "antiferromagnetic"}, "notes_on_the_results": {"notes": ["In the calculated order, spins are opposed in all of the V–V pairs at 3.26 Å and in all at 3.85 Å. The real crystal's pattern can be another.", "It isn't an altermagnet, since an inversion takes one spin's atoms to the other's, which makes the two spins' bands the same at every k-point. Of the orders that were searched, the best altermagnet lies 11 meV per V higher. That compares the best order of each sort on the structure and k-points of the search's rougher runs, and so leaves out what each gains by relaxing.", "The remaining notes are on the crystal's structure and ground state.", "The crystal's relaxation moved far from the starting structure."]}}